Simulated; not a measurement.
{"formula": "CuFe2S3", "space_group": "Pnma", "property": "the elastic constants, and the bulk, shear and Young's moduli", "method": {"name": "small strains, starting from the crystal as relaxed in PBE+U (U = 3.5 eV on Fe)", "program": "our DFT code", "run_in": "PBE+U", "as_run": ["Our DFT code strained the relaxed crystal, in PBE+U."], "in_general": "The cell is strained slightly along each independent direction, its atoms are relaxed, and the elastic constants are read from the stresses, in the ground state's own method and magnetic order. The moduli are Hill's means for a dense polycrystal at 0 K. They say how a perfect crystal gives at first, and nothing of when it yields or breaks. Our DFT code, VASP or ABINIT gives the forces and stresses, and our own scripts fit the constants to them. Outside our DFT code they also relax the atoms, and they correct VASP's stress for its cutoff."}, "notes": ["Our DFT code strained the relaxed crystal, in PBE+U."], "structure": {"cell": {"a": 6.338, "b": 11.471, "c": 6.646}, "sites": [["Cu", "4c", 0.1705, 0.25, 0.1012], ["Fe", "8d", 0.1735, 0.0881, 0.5819], ["S", "4c", 0.3137, 0.25, 0.4126], ["S", "8d", 0.204, 0.5926, 0.4156]], "relaxed_in": "PBE+U (U = 3.5 eV on Fe)", "starting_structure": "a measured one from the Crystallography Open Database"}, "values": {"bulk_modulus_in_GPa": 60, "shear_modulus_in_GPa": 14, "Young's_modulus_in_GPa": 38}, "notes_on_the_results": {"notes": ["Elastic constants in GPa (atoms relaxed under strains of about 2%, x along a and y in the plane of a and b, averaged over magnetic domains): C₁₁ = 79.8, C₁₂ = 42.2, C₁₃ = 45.8, C₂₂ = 84.7, C₂₃ = 56.2, C₃₃ = 89.3, C₄₄ = 14.9, C₅₅ = 9.2, C₆₆ = 11.0.", "A polycrystal, by Hill's mean: bulk modulus 59.8 GPa, shear modulus 13.8 GPa, Young's modulus 38.3 GPa, Poisson's ratio 0.39."]}, "run_times": {"this_calculation": ["Our DFT code, PBE+U relaxation in a fixed cell for the elastic constants, 9 runs (48 atoms, 112 k-points, spin-polarised): from 8.6 min (4 steps) to 83 min (9 steps) on 32 vCPUs, summing to 5.8 h."]}}